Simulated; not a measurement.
{"formula": "La2PdPt3P4", "space_group": "P-4m2", "property": "relaxed structure and formation energy", "method": {"name": "r²SCAN", "program": "our DFT code", "known_error": "On compounds other than oxides and halides in our tests, it missed measured formation enthalpies by 0.06 eV per atom and volumes by 1.6% on average. Its competing phases and elements may have used any of our builds. Put on one zero, their energies agreed within 0.13 meV per atom in nine of ten, but about one magnetic run in fifty ended in another state."}, "notes": ["A learned potential took the relaxation's first steps, and DFT finished it. No distortion of lower symmetry was looked for, except any that an order of spins or orbitals brings, so the crystal may be unstable against one.", "The values with spin–orbit coupling rest on a further run, with no atom moved. All the others leave it out. In our tests on six compounds, our DFT code and VASP differed by 0.01 eV per atom on average in the coupling's effect on the formation energy.", "The hull is built from a list of measured and predicted phases of these elements, in the same method. Most of those were relaxed by a learned potential and then loosely by DFT, which in a few left the potential's cell as it was.", "In our tests the cohesive energies of 22 transition metals missed by 0.4 eV per atom on average, and a compound carries its elements' errors in proportion.", "The states at the Fermi level are averaged over about 0.1 eV.", "A label such as Pt1 counts that element's sites, in the structure's order.", "Our list of phases has no other structure of this formula, so none was compared."], "values": {"formation_energy_eV_per_atom": -1.153, "energy_above_hull_meV_per_atom": 59, "cohesive_energy_eV_per_atom": 5.41, "band_gap_eV": 0.0, "states_at_fermi_level_per_eV_per_atom": 0.26, "unenhanced_sommerfeld_coefficient_mJ_per_K2_per_mol_of_atoms": 0.62, "density_g_per_cm3": 10.07, "volume_Å3_per_atom": 18.03, "magnetic_order": "none", "formation_energy_with_spin_orbit_eV_per_atom": -1.143, "band_gap_with_spin_orbit_eV": 0.0, "states_at_fermi_level_with_spin_orbit_per_eV_per_atom": 0.28, "dimensions_of_bonding": 3, "is_polar": false, "nearest_neighbours_Å": {"Pt–P": 2.42, "Pd–P": 2.52, "La–P": 3.21}, "neighbours": {"La": "8 P (4 at 3.21 and 4 at 3.28 Å), 2 Pd at 3.24 Å and 7 Pt (2 at 3.24, 4 at 3.34 and 1 at 3.42 Å) [1 more P at 3.67 Å]", "Pd": "4 P at 2.52 Å, 4 Pt at 3.08 Å and 4 La at 3.24 Å [PdP₄ tetrahedron, angles 105 to 119°]", "Pt1": "4 P at 2.52 Å, 4 Pd at 3.08 Å and 4 La at 3.24 Å [PtP₄ tetrahedron, angles 105 to 119°]", "Pt2": "5 P (4 at 2.42 and 1 at 2.44 Å) and 5 La (4 at 3.34 and 1 at 3.42 Å) [distorted PtP₅ square pyramid]", "P1 and P2": "4 Pt at 2.42 Å and 4 La at 3.21 Å", "P3": "3 Pt (1 at 2.44 and 2 at 2.52 Å), 2 Pd at 2.52 Å and 4 La at 3.28 Å"}, "shortest_distances_of_other_pairs_Å": {"Pt–Pt": 3.73}, "lowest_mixture_of_other_formulas": [{"formula": "La2Pt4P3", "space_group": "I-4m2", "share_of_atoms": 0.375, "formation_energy_eV_per_atom": -1.27, "structure_is_by_analogy": true}, {"formula": "La2Pd4P3", "space_group": "I-4m2", "share_of_atoms": 0.225, "formation_energy_eV_per_atom": -1.188, "structure_is_by_analogy": true}, {"formula": "PtP2", "space_group": "Pa-3", "share_of_atoms": 0.2, "formation_energy_eV_per_atom": -0.794, "structure_is_from": "the Materials Project"}, {"formula": "LaPtP", "space_group": "P6_3/mmc", "share_of_atoms": 0.2, "formation_energy_eV_per_atom": -1.553, "structure_is_from": "the Materials Project"}], "energy_above_that_mixture_meV_per_atom": 59}, "structure": {"cell": {"a": 4.351, "c": 9.524}, "sites": [["La", "2g", 0, 0.5, 0.2518], ["Pd", "1a", 0, 0, 0], ["Pt", "1b", 0.5, 0.5, 0], ["Pt", "2g", 0, 0.5, 0.6108], ["P", "1c", 0.5, 0.5, 0.5], ["P", "1d", 0, 0, 0.5], ["P", "2g", 0, 0.5, 0.8667]], "relaxed_in": "r²SCAN", "before_relaxation": {"source": "a calculated one from the Alexandria database", "space_group": "P-4m2", "cell": {"a": 4.354, "c": 9.591}, "sites": [["La", "2g", 0, 0.5, 0.2526], ["Pd", "1a", 0, 0, 0], ["Pt", "1b", 0.5, 0.5, 0], ["Pt", "2g", 0, 0.5, 0.6134], ["P", "1c", 0.5, 0.5, 0.5], ["P", "1d", 0, 0, 0.5], ["P", "2g", 0, 0.5, 0.867]]}}, "notes_on_the_results": {"notes": ["Through its 8 P, La shares faces with 4 La and 5 Pt, edges with 4 La, 2 Pd and 2 Pt, and corners with 4 La, 4 Pd and 8 Pt. Through its 4 P, Pd shares edges with 4 La and 4 Pt, and corners with 8 La, 4 Pd (Pd–P–Pd 119°) and 4 Pt. Through its 4 P, Pt1 shares edges with 4 La and 4 Pd, and corners with 8 La and 8 Pt (Pt–P–Pt 119 to 120°). Through its 5 P, Pt2 shares faces with 5 La, edges with 4 Pt, and corners with 4 La, 2 Pd and 6 Pt (Pt–P–Pt 120 to 128°).", "The formation energy is relative to double hcp La, fcc Pd (ferromagnetic in r²SCAN, unlike the real metal; the moments lower that metal by about 10 meV per Pd atom), fcc Pt and black P (measured enthalpies usually start from red P or else from white P, which lies higher).", "No lower state came from starting with parallel spins.", "Its electrons could fill whole bands, but these overlap the next by at least 1.60 eV."]}, "run_times": {"relaxation_and_ground_state": ["The learned potential PET-MAD, first guess at the structure, which DFT may not use (10 atoms): 13 s on 4 vCPUs (AMD EPYC).", "Our DFT code, r²SCAN single point, 5 runs (10 atoms): from 14 s (192 k-points, light settings) to 41 s (486 k-points) on 4 vCPUs (AMD EPYC), summing to 1.9 min.", "Our DFT code, r²SCAN relaxation (10 atoms, 196 k-points, 6 steps): 34 s on 4 vCPUs (AMD EPYC).", "Our DFT code, r²SCAN single point with band energies (10 atoms, 256 k-points, bands at 126 k-points): 15 s on 16 vCPUs (AMD EPYC).", "Our DFT code, r²SCAN single point with density of states (10 atoms, 147 k-points, 1,176-point k-mesh for the density of states): 29 s on 4 vCPUs (AMD EPYC).", "Our DFT code, r²SCAN+SOC single point with density of states (10 atoms, 147 k-points, 1,176-point k-mesh for the density of states): 38 s on 16 vCPUs (AMD EPYC).", "Together these used 27 vCPU-minutes."]}}